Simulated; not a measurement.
{"material": "W(110) on LaGaO₃(120) (orthorhombic perovskite structure)", "family": "metal films on oxides and halides", "design": {"metal": "W(110)", "substrate": "LaGaO3(120)"}, "interface": "W(110) on LaGaO₃(120) (orthorhombic perovskite structure)", "metal_structure": "bcc", "model": "A clean film on a clean face, at 0 K. It is strained to a common cell with at least six of its atoms to a layer, and never to a smaller one or a multiple of that, even where the two lattices match, so it usually meets the face at many different sites. The work of adhesion is the work to part them, or twice the metal's surface energy if that is less. The contact angle follows from it by the Young–Dupré equation.", "method": "r²SCAN+rVV10 with PAW at 450 eV, in the DFT code. The learned potential PET-MAD searched for the face's reconstruction and the film's placing, and DFT relaxed the lowest that it found, with the ceramic's lower half held and the film's outer layers rigid. There is no dipole correction. Each material's crystal and surface energy, and an insulator's band edges, were calculated once beforehand, and aren't among this design's timed runs.", "check_against_measurements": {"summary": "The work of adhesion was compared with published wetting, mostly read at second hand (Harding 1970, Ogino 1973, Li 1992, Gladkikh 2015, and others). Nearly all is of liquid drops, whose works were divided by 0.78, the median ratio of the liquids' measured tensions to the calculated surface energies. On 46 pairs, changes were 0.73 J/m² off, against 0.84 for predicting none, but changes of substrate alone were no better than predicting none, and Fe, Co and Ni on silica came out about 1 J/m² too low. So the least change is supported only for a change of metal. A single contact angle, fitted to all pairs, does better, at 0.60. Pairs that reacted in the laboratory were left out, though some are allowed here, such as Ti on MgO. The angle was not scored, and the height and the barrier are unchecked. Three pairs that were found later, on Y₂O₃ and BaTiO₃, were missed by 0.4 to 0.6 J/m², and leave those figures nearly as they are. Only 16 of the listed crystals were compared, so the rest are unchecked, as are films of Sb, Bi and compounds.", "properties": {"work of adhesion": {"bar": "missed, with an error in a change of 0.73 J/m² where at most 0.45 was allowed, and 73% of signs right where 80% were needed", "least_change_taken_as_resolved": "0.8 J/m²"}}, "failed": {"a work of adhesion's change between two substrates": "an error in a change of 0.68 J/m², against a bar of 0.45 and 0.60 for predicting no change"}}, "caution": "Some of these results are doubtful; see the notes after them.", "work_of_adhesion_J_per_m2": 2.16, "work_to_part_J_per_m2": 2.16, "work_to_part_before_sides_relax_J_per_m2": 4.89, "work_to_part_by_PET_MAD_J_per_m2": 1.59, "given_back_as_sides_relax_J_per_m2": {"film": 0.33, "ceramic": 2.41}, "contact_angle_degrees": 117, "metal_surface_energy_J_per_m2": 3.91, "ceramic_surface_energy_mean_of_both_faces_J_per_m2": 1.56, "first_layer_above_highest_ceramic_atom_angstrom": 1.29, "first_layer_to_nearest_ceramic_atom": {"W–O": {"least_angstrom": 2.01, "mean_angstrom": 2.58, "film_atoms": 10, "film_atoms_near_the_least": 6, "near_means_within_angstrom": 0.35}, "W–La": {"least_angstrom": 2.85, "mean_angstrom": 3.61, "film_atoms": 10, "film_atoms_near_the_least": 2, "near_means_within_angstrom": 0.35}, "W–Ga": {"least_angstrom": 2.66, "mean_angstrom": 3.24, "film_atoms": 10, "film_atoms_near_the_least": 5, "near_means_within_angstrom": 0.35}}, "in_the_top_angstrom_of_a_cell_of_the_bare_face": "2 O and 1 La", "area_angstrom2": 74.0, "film_principal_strains": [0.0633, -0.0158], "angle_as_laid_between_film_shortest_in_plane_bond_and_face_shortest_repeat_degrees": 0.0, "k_mesh": [5, 2, 1], "electron_barrier_with_HSE06_edges_eV": 1.83, "ceramic_HSE06_gap_on_its_mesh_eV": 5.53, "barrier_range_over_the_middle_atoms_eV": 0.73, "barrier_definition": "The bulk's HSE06 conduction edge, lined up on the electrostatic potential at the slab's middle atoms, less the slab's r²SCAN+rVV10 Fermi level. The range is the span of those atoms' line-ups. That span is between single sites of a thin, relaxed slab, and isn't the mean's error. In 173 test designs the innermost atoms alone moved the mean by at most about 0.25 eV.", "bulk_HSE06_and_r2SCAN_edges_seconds_on_16_CPUs": 175, "crystals": ["LaGaO₃ is indexed in Pnma, with a = 5.481 Å, b = 7.755 Å, c = 5.508 Å, as DFT relaxed it. It started from the Crystallography Open Database's entry 1526869, which PET-MAD relaxed first."], "structure_relaxed_by_PET_MAD": {"cell_angstrom": [[0.0, 5.508, 0.0], [-13.428, 0.0, 0.0], [0.0, 0.0, 28.783]], "elements": ["O", "O", "La", "O", "Ga", "Ga", "O", "La", "O", "O", "O", "O", "La", "O", "Ga", "Ga", "O", "La", "O", "O", "O", "O", "La", "O", "Ga", "Ga", "O", "La", "O", "O", "O", "O", "La", "O", "Ga", "Ga", "O", "La", "O", "O", "O", "O", "La", "O", "Ga", "Ga", "O", "La", "O", "O", "O", "O", "La", "O", "Ga", "Ga", "O", "La", "O", "O", "W", "W", "W", "W", "W", "W", "W", "W", "W", "W", "W", "W", "W", "W", "W", "W", "W", "W", "W", "W", "W", "W", "W", "W", "W", "W", "W", "W", "W", "W", "W", "W", "W", "W", "W", "W", "W", "W", "W", "W"], "positions_angstrom": [[-12.5, 0.548, 5.5], [-5.732, 4.667, 5.714], [-1.047, 5.444, 6.384], [-7.574, 2.326, 6.558], [-11.152, 5.506, 6.522], [-4.421, 0.019, 6.577], [-0.87, 3.146, 6.55], [-7.69, 0.042, 6.486], [-3.196, 1.364, 6.61], [-9.814, 4.277, 6.776], [-10.318, 1.453, 7.332], [-3.433, 4.195, 7.437], [-12.398, 2.671, 7.899], [-5.589, 0.497, 8.012], [-2.248, 2.703, 7.809], [-8.956, 2.759, 7.796], [-12.283, 5.054, 8.016], [-5.59, 2.873, 7.903], [-1.051, 1.226, 8.467], [-7.623, 4.105, 8.588], [-8.114, 1.268, 8.983], [-1.228, 4.042, 9.093], [-10.095, 0.018, 9.54], [-3.394, 2.343, 9.405], [-6.724, 0.02, 9.611], [-0.018, 5.489, 9.59], [-10.064, 3.145, 9.445], [-3.258, 5.47, 9.649], [-12.252, 1.498, 10.022], [-5.337, 4.251, 10.165], [-5.872, 1.518, 10.606], [-12.42, 4.22, 10.682], [-7.925, 2.738, 11.009], [-1.177, 0.352, 11.085], [-11.183, 2.793, 11.043], [-4.472, 2.735, 11.057], [-7.75, 5.162, 11.232], [-1.06, 2.782, 11.08], [-9.976, 1.351, 11.683], [-3.158, 4.012, 11.812], [-3.61, 1.236, 12.08], [-10.117, 4.118, 12.014], [-5.731, 0.058, 12.749], [-12.146, 2.49, 12.903], [-2.14, 0.055, 12.756], [-8.933, 5.458, 12.806], [-5.487, 3.079, 12.97], [-12.304, 5.504, 12.798], [-7.774, 1.461, 13.301], [-0.858, 4.175, 13.201], [-1.21, 1.582, 13.379], [-7.971, 4.119, 13.758], [-3.262, 2.845, 14.013], [-10.33, 0.14, 14.275], [-6.784, 2.811, 14.441], [-0.08, 2.771, 14.294], [-3.018, 5.395, 14.507], [-9.965, 2.626, 13.999], [-5.606, 0.453, 15.136], [-12.717, 5.434, 15.347], [-13.495, 6.858, 16.655], [-10.841, 8.133, 16.816], [-13.572, 4.056, 16.673], [-10.841, 5.337, 16.347], [-8.205, 6.364, 16.739], [-5.452, 7.406, 16.637], [-8.205, 9.103, 16.731], [-5.538, 4.597, 16.621], [-16.193, 5.594, 16.418], [-16.235, 8.38, 16.852], [-14.91, 7.636, 18.875], [-12.214, 8.803, 18.852], [-14.886, 4.914, 18.839], [-12.214, 6.025, 18.817], [-9.531, 7.118, 18.823], [-6.83, 8.244, 18.839], [-9.527, 4.402, 18.851], [-6.83, 5.493, 18.807], [-4.16, 6.524, 18.829], [-4.15, 3.826, 18.848], [-13.557, 6.844, 21.048], [-10.871, 7.946, 21.048], [-13.557, 4.091, 21.048], [-10.871, 5.192, 21.048], [-8.185, 6.294, 21.048], [-5.5, 7.395, 21.048], [-8.185, 9.047, 21.048], [-5.5, 4.641, 21.048], [-16.242, 5.743, 21.048], [-16.242, 8.497, 21.048], [-14.9, 7.67, 23.283], [-12.214, 8.772, 23.283], [-14.9, 4.917, 23.283], [-12.214, 6.018, 23.283], [-9.528, 7.12, 23.283], [-6.843, 8.221, 23.283], [-9.528, 4.366, 23.283], [-6.843, 5.468, 23.283], [-4.157, 6.569, 23.283], [-4.157, 3.815, 23.283]]}, "structure_relaxed_by_DFT": {"cell_angstrom": [[0.0, 5.508, 0.0], [-13.428, 0.0, 0.0], [0.0, 0.0, 28.783]], "elements": ["O", "O", "La", "O", "Ga", "Ga", "O", "La", "O", "O", "O", "O", "La", "O", "Ga", "Ga", "O", "La", "O", "O", "O", "O", "La", "O", "Ga", "Ga", "O", "La", "O", "O", "O", "O", "La", "O", "Ga", "Ga", "O", "La", "O", "O", "O", "O", "La", "O", "Ga", "Ga", "O", "La", "O", "O", "O", "O", "La", "O", "Ga", "Ga", "O", "La", "O", "O", "W", "W", "W", "W", "W", "W", "W", "W", "W", "W", "W", "W", "W", "W", "W", "W", "W", "W", "W", "W", "W", "W", "W", "W", "W", "W", "W", "W", "W", "W", "W", "W", "W", "W", "W", "W", "W", "W", "W", "W"], "positions_angstrom": [[-12.5, 0.548, 5.5], [-5.732, 4.667, 5.714], [-1.047, 5.444, 6.384], [-7.574, 2.326, 6.558], [-11.152, 5.506, 6.522], [-4.421, 0.019, 6.577], [-0.87, 3.146, 6.55], [-7.69, 0.042, 6.486], [-3.196, 1.364, 6.61], [-9.814, 4.277, 6.776], [-10.318, 1.453, 7.332], [-3.433, 4.195, 7.437], [-12.398, 2.671, 7.899], [-5.589, 0.497, 8.012], [-2.248, 2.703, 7.809], [-8.956, 2.759, 7.796], [-12.283, 5.054, 8.016], [-5.59, 2.873, 7.903], [-1.051, 1.226, 8.467], [-7.623, 4.105, 8.588], [-8.114, 1.268, 8.983], [-1.228, 4.042, 9.093], [-10.095, 0.018, 9.54], [-3.394, 2.343, 9.405], [-6.724, 0.02, 9.611], [-0.018, 5.489, 9.59], [-10.064, 3.145, 9.445], [-3.258, 5.47, 9.649], [-12.252, 1.498, 10.022], [-5.337, 4.251, 10.165], [-5.876, 1.519, 10.567], [-12.423, 4.216, 10.65], [-7.896, 2.753, 11.062], [-1.174, 0.356, 11.074], [-11.178, 2.796, 11.041], [-4.474, 2.73, 11.061], [-7.77, 5.167, 11.187], [-1.052, 2.771, 11.088], [-9.966, 1.361, 11.662], [-3.141, 4.003, 11.78], [-3.615, 1.211, 12.028], [-10.144, 4.14, 11.973], [-5.725, 0.049, 12.732], [-12.159, 2.486, 12.872], [-2.154, 0.03, 12.764], [-8.949, 5.459, 12.782], [-5.502, 3.049, 12.879], [-12.303, 5.507, 12.768], [-7.754, 1.412, 13.31], [-0.834, 4.178, 13.167], [-1.22, 1.58, 13.34], [-7.967, 4.033, 13.567], [-3.295, 2.803, 13.995], [-10.331, 0.11, 14.225], [-6.773, 2.843, 14.426], [-0.112, 2.775, 14.274], [-3.079, 5.368, 14.452], [-9.964, 2.638, 13.981], [-5.551, 0.53, 15.08], [-12.707, 5.414, 15.321], [-13.528, 6.832, 16.598], [-10.798, 8.099, 16.763], [-13.537, 4.022, 16.627], [-10.816, 5.276, 16.363], [-8.228, 6.337, 16.705], [-5.479, 7.41, 16.595], [-8.168, 9.126, 16.711], [-5.571, 4.589, 16.561], [-16.199, 5.632, 16.422], [-16.206, 8.398, 16.796], [-14.895, 7.627, 18.809], [-12.207, 8.81, 18.775], [-14.886, 4.927, 18.774], [-12.209, 6.019, 18.756], [-9.524, 7.12, 18.785], [-6.833, 8.252, 18.795], [-9.527, 4.414, 18.805], [-6.829, 5.503, 18.766], [-4.169, 6.522, 18.753], [-4.168, 3.821, 18.767], [-13.556, 6.846, 20.984], [-10.871, 7.948, 20.984], [-13.556, 4.093, 20.984], [-10.871, 5.194, 20.984], [-8.185, 6.296, 20.984], [-5.499, 7.397, 20.984], [-8.185, 9.049, 20.984], [-5.499, 4.643, 20.984], [-16.242, 5.745, 20.984], [-16.242, 8.498, 20.984], [-14.899, 7.672, 23.219], [-12.213, 8.774, 23.219], [-14.899, 4.919, 23.219], [-12.213, 6.02, 23.219], [-9.528, 7.122, 23.219], [-6.842, 8.223, 23.219], [-9.528, 4.368, 23.219], [-6.842, 5.469, 23.219], [-4.156, 6.571, 23.219], [-4.156, 3.817, 23.219]]}, "notes_on_the_results": {"warnings": ["This interface has reacted: the film has pulled 2 O out of place, breaking each one's shortest bond to the ceramic. So these works are not those of an intact interface."]}, "run_times": ["search of a film's placings with PET-MAD (100 atoms): 150 s on 16 vCPUs (AMD EPYC).", "r²SCAN+rVV10 relaxation of a slab, 6 runs (40 to 100 atoms): 30 to 1,480 s each on 16 vCPUs (AMD EPYC).", "r²SCAN+rVV10 levels of a slab (100 atoms): 86 s on 16 vCPUs (AMD EPYC)."]}